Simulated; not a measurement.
{"material": "amorphous W₅₅Mo₄₀N₅", "nominal_atomic_percent": {"Mo": 40.0, "N": 5.0, "W": 55.0}, "how_its_cells_were_made": "The learned potential PET-MAD-S 1.6 cooled 6 melts of about 100 atoms (starting temperature 4500 K) at 98 to 300 K/ps, with its pressure corrected to DFT's, to 45% of their starting temperature, and then to 300 K in a few ps. VASP, in r²SCAN at one k-point, without spin, then relaxed each glass's atoms and volume at 0 K. Springs keep nitrogen atoms from pairing while a cell is hot, so a real melt might lose that nitrogen as gas. So fast a quench leaves more disorder than a real glass has, and the composition may really crystallise or unmix.", "cell": "Number 4 of 5. One cell's values scatter about the glass's.", "atoms_in_the_cell": {"Mo": 40, "N": 4, "W": 55}, "structure": {"method": "A learned potential's quench, relaxed in r²SCAN by VASP.", "cubic_cell_side_angstrom": 11.635, "positions_angstrom": {"Mo": [[5.73, 0.53, 10.1], [9.36, 11.46, 6.84], [7.34, 5.21, 10.53], [5.55, 8.92, 7.75], [2.93, 5.58, 0.88], [8.05, 9.24, 6.6], [4.42, 3.64, 2.24], [2.5, 6.11, 8.02], [7.09, 0.19, 5.12], [9.18, 6.82, 6.35], [8.51, 6.24, 1.56], [1.57, 4.56, 2.86], [7.91, 0.7, 2.37], [3.21, 0.36, 11.15], [2.5, 4.52, 10.01], [2.78, 1.15, 2.31], [5.18, 4.23, 6.09], [10.95, 11.05, 9.32], [2.21, 3.45, 7.2], [7.85, 9.96, 9.59], [7.05, 10.94, 0.28], [4.67, 6.82, 10.47], [11.28, 0.27, 5.01], [8.93, 9.26, 1.66], [11.35, 6.56, 1.45], [0.53, 2.11, 2.86], [4.43, 5.7, 3.79], [11.42, 8.99, 3.29], [9.02, 7.37, 3.9], [2.05, 1.1, 5.94], [9.41, 7.58, 10.95], [2.17, 7.79, 11.25], [5.51, 1.53, 1.15], [10.26, 4.45, 3.02], [9.01, 3.44, 8.91], [2.73, 2.8, 0.31], [0.11, 6.03, 7.06], [1.69, 8.23, 5.8], [6.38, 2.88, 8.69], [6.59, 6.86, 6.02]], "N": [[0.9, 8.27, 1.49], [3.23, 10.88, 2.88], [9.76, 9.62, 10.37], [4.51, 1.99, 10.99]], "W": [[10.87, 9.0, 5.85], [11.39, 6.4, 4.39], [0.97, 10.7, 7.29], [3.56, 11.35, 8.48], [0.38, 3.84, 0.43], [7.85, 2.21, 11.27], [4.38, 7.94, 1.32], [9.91, 2.26, 1.44], [0.36, 6.12, 10.44], [6.19, 2.73, 4.05], [10.77, 11.44, 2.37], [2.26, 5.45, 5.34], [3.88, 2.37, 8.96], [9.69, 4.59, 11.41], [2.06, 7.31, 2.98], [4.82, 0.38, 3.83], [6.35, 11.52, 7.63], [11.63, 4.02, 8.83], [0.61, 0.62, 0.3], [11.25, 9.32, 0.2], [3.72, 10.39, 6.14], [7.67, 2.39, 6.43], [4.72, 1.57, 6.35], [1.63, 10.53, 4.28], [5.84, 5.71, 1.31], [1.67, 10.16, 10.16], [1.94, 10.03, 1.47], [6.04, 9.44, 5.16], [8.47, 0.92, 9.06], [3.2, 2.95, 4.49], [4.08, 7.38, 5.84], [10.66, 2.06, 10.38], [6.68, 9.94, 2.72], [3.07, 8.66, 8.29], [4.62, 10.57, 1.2], [7.53, 3.66, 1.79], [6.38, 7.41, 3.22], [1.4, 1.34, 9.2], [7.49, 4.97, 7.46], [3.91, 9.08, 3.68], [0.61, 8.22, 8.66], [9.52, 11.47, 11.58], [5.15, 3.96, 11.09], [9.77, 4.2, 6.24], [4.94, 9.52, 10.31], [10.87, 1.83, 7.4], [6.86, 8.08, 0.2], [9.81, 8.74, 8.33], [4.98, 5.41, 8.39], [9.11, 10.37, 4.17], [7.68, 4.91, 4.3], [7.21, 7.36, 8.92], [0.33, 3.44, 5.18], [9.65, 6.01, 8.84], [9.22, 2.09, 4.24]]}}, "density": {"method": "The volume that VASP's r²SCAN gave after the learned potential's quench.", "known_error": "Against 31 measured amorphous metals it was 3% high on average, and its root-mean-square error in a change was 9%.", "g_per_cm3": 14.8}, "resistivity": {"method": "Calculated by the Kubo–Greenwood formula, in r²SCAN without spin, by our plane-wave PAW DFT code, at 500 eV on a shifted 3×3×3 mesh. The formula's delta function is broadened to a half-width of 0.1 eV at 1/e of its height. The conductivity is averaged over the axes. The structure is VASP's relaxed one, with no thermal motion, so the temperature enters only by the Fermi function. Spin–orbit coupling, localisation beyond the cell, and a real sample's impurities, voids and surfaces are left out.", "known_error": "It narrowly missed our bar on 93 measured amorphous metals with under 40% of Mn, Fe and Co. It was about 10% low on average, and the root-mean-square error of the logarithm was 26% (32% among films), against 53% for one constant. By a split made afterwards, the 71 that are based on transition metals give 21% against 28%, with 83% of clearly different pairs in the right order, where our bar is 85%. All ten that measure over 300 µΩ cm came out at 0.4 to 0.7 of that. Only one of the 93 held nitrogen, and none was a boride or phosphide of an early transition metal.", "cautions": ["Some of these results are doubtful; see the notes after them."], "at_300_k_microohm_cm": 129.0, "at_other_broadenings_microohm_cm": {"0.05 eV": 141.0, "0.2 eV": 122.0, "0.4 eV": 119.0}, "notes_on_the_results": {"cautions": ["In this cell, Bragg reflections are stronger than in most of our glasses, and such partial order can lower the resistivity.", "In this cell, the program found no broadening at which the conductivity is level at 300 K.", "Among the checked alloys that were calculated at 100 to 200 µΩ cm, one constant did as well as this method (22%), so a small difference from another such alloy may not be real."]}}, "density_of_states": {"method": "Our sums over the same levels, in r²SCAN without spin, by our plane-wave PAW DFT code, each broadened by exp(−x²/s²) with s = 0.15 eV, and counting both spins.", "known_error": "It wasn't checked against measurements. A measured Sommerfeld coefficient is larger than the bare one, by the electrons' coupling to vibrations and spins.", "at_the_fermi_level_per_ev_and_atom": 0.7}, "run_times": ["r²SCAN ground state and Kubo–Greenwood sums in our DFT code (99 atoms): 323 s on 16 vCPUs (AMD EPYC)."]}